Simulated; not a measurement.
{"step": "Al(N(CH3)2)3* + RhCl3* → Al(N(CH3)2)3Cl* + RhCl2*", "face": "RhAl(110)", "about": "Part of a network of reactions for the thermal atomic layer deposition of RhAl on itself. The slab was cut from the crystal at rev-vdW-DF2's lattice (a = 2.990 Å), and is 6.4 Å thick, with its lowest 50% of atoms held and Al and Rh outermost. In rev-vdW-DF2 it had the lowest surface energy of 8 endings of 5 low-index faces that aren't polar, each in its smallest cell, at chemical potentials midway between those of the film's equilibria with its two neighbouring solids. In rev-vdW-DF2's tests of this slab with Cl, CO and an adatom, a finer k-mesh than the energies' moved an energy of adsorption by up to 0.04 eV (2.3%), a wider cell (where the site was the same) by 0.009 eV (0.5%), and more held layers by 0.06 eV (3.7%), where the percentages are of those energies' mean size.", "method": "Plane-wave PAW DFT in our DFT code. rev-vdW-DF2 made the structures and vibrations, from starts that learned potentials proposed, and r²SCAN+rVV10, optB88-vdW and RPBE are single points on those structures. optB88-vdW is close kin to rev-vdW-DF2, so their agreement shows little, and RPBE has no dispersion, so it binds large fragments too weakly. A star marks what is adsorbed. Each fragment is alone in its cell on a clean face, where a film that grows is crowded and rough. Energies are electronic, with no zero-point energy unless they say so. The slab is Al56Rh56, with its lowest 56 atoms held, in a cell of 1.77 nm² by 25 Å, with a dipole correction. Its k-mesh is 2×2 shifted for structures and 2×2 shifted for energies, which are extrapolated from a Gaussian smearing of 0.2 eV. Each energy had a search for lower electronic states. rev-vdW-DF2's also tested for a magnet, and the other methods have spin only where it found one. Wavenumbers are with the slab held still, so by the reduced mass the stretch of a bond to one of its atoms is too low, by up to about half where that atom is much the lighter. Reactants and products are each at their lowest found, and apart, from runs that aren't among those timed here. For a metal complex that any cycle doses, a whole silane, H2, O2, O3 and N2O, that is only among the forms in which it lands from the gas. Atoms count as bonded within 1.22 times the sum of their covalent radii plus 0.1 Å, and hollows of different stacking aren't told apart.", "search": "The learned potential PET-MAD began 36 scans and 80 guesses with the bonds half made, and refined the lowest, which it also tried at 24 other places. Another learned potential climbed from 32 copies of the lowest tops. DFT tried 1 of the lowest paths, and a lower one may exist. Moves between sites and conformers are taken to be faster than the step. One calculator jumped between all these structures, which is the likely cause of any warning on its trajectory's energy.", "known_errors": ["Against 15 barriers of small molecules on Ru, Rh, Ir and NiAl, derived from measurements (three are those of functionals that match molecular beams, one of them RPBE), the mean absolute error was 0.41 eV (46% of the mean size) in rev-vdW-DF2, 0.50 (55%) in r²SCAN+rVV10, 0.35 (39%) in optB88-vdW and 0.16 (18%) in RPBE. On average rev-vdW-DF2 put the 7 from the gas 0.56 eV (77%) too low, the 5 splittings on the surface 0.29 eV (31%) too low and the 3 recombinations 0.28 eV (22%) too high. In rev-vdW-DF2, 29 differences between them of over 0.2 eV (0.87 on average) were 58% off, and 86% had the right sign. So rev-vdW-DF2 missed our pass mark (0.2 eV and 25%, with differences under 50% off and 85% right in sign). RPBE met it. Trends between faces are barely tested. No measured case had a halogen, a precursor or a large ligand, or was on Mo or a silicide.", "In all 26 whole reactions that were checked against tabulated enthalpies (of metal halides, carbonyls and RuO₄), all four methods put the way from the gaseous precursor to the film too far uphill, by a mean 1.6 to 1.9 eV a molecule (47% to 57% of the mean size). Their spread doesn't show this error, and how it's shared among the steps is unknown.", "A random 162 steps were searched again on PET-MAD alone, about three times as hard and from another seed. In rev-vdW-DF2 its top was over 0.1 eV lower (about 14% of a typical barrier) in 24, and that much higher in 11. Only 10 of the lower ones were converged saddles that lead to the products, and those were at most 0.5 eV lower.", "As a test of the program alone, VASP made r²SCAN+rVV10 single points on the same structures for 1099 steps of smaller fragments without spin. Its barriers differed from our DFT code's by a mean 0.004 eV (0.6% of their mean size), and by at most 0.03."], "outcome": "On the lowest proposed path DFT couldn't converge this step's saddle, so the barrier is only an estimate, which may be too high or too low. The top is no stationary point: DFT relaxed it with its reacting coordinates held where PET-MAD's path was highest, and with springs on any other bond within the adsorbate that was about to part. ", "reaction_energy_eV": {"rev-vdW-DF2": -0.71, "r²SCAN+rVV10": -0.79, "optB88-vdW": -0.71, "RPBE": -0.34, "range": "0.45 eV, 71% of their mean size (0.08 eV without RPBE)", "signs": "agree"}, "in_rev-vdW-DF2": {"apart": {"Al(N(CH3)2)3*": "Al to 2 Al and 1 Rh; N to 1 Al (×2)", "RhCl3*": "Rh to 2 Al and 1 Rh; Cl to 1 Rh; Cl to 1 Al and 1 Rh (×2)", "Al(N(CH3)2)3Cl*": "Al to 2 Al and 1 Rh; N to 1 Al (×2); N to 1 Rh", "RhCl2*": "Rh to 2 Al and 2 Rh; Cl to 1 Rh (×2)"}, "at_the_top": {"bonds_to_the_slab_Å": {"Al1–Rh(s)": [2.8], "Al1–Al(s)": [2.96, 3.11], "N6–Rh(s)": [2.48], "N15–Al(s)": [2.02], "Rh29–Al(s)": [2.34, 2.37], "Rh29–Rh(s)": [2.8, 2.81], "Cl30–Rh(s)": [2.48], "Cl31–Rh(s)": [2.5], "Cl31–Al(s)": [2.57, 2.79], "Cl32–Rh(s)": [2.48]}, "own_bonds_Å": {"Al1–N6": 1.88, "C2–N6": 1.47, "N6–C7": 1.47, "Al1–N15": 1.95, "C11–N15": 1.49, "N15–C16": 1.48, "Al1–N24": 1.82, "C20–N24": 1.45, "N24–C25": 1.45, "Rh29–Cl30": 2.33, "Al1–Cl31": 2.82, "Rh29–Cl32": 2.33}, "bader_charge_e": -2.19, "bader_charges_e": {"Al1": 2.3, "C2": 0.29, "N6": -1.28, "C7": 0.28, "C11": 0.27, "N15": -1.5, "C16": 0.28, "C20": 0.35, "N24": -1.37, "C25": 0.36, "Rh29": -0.6, "Cl30": -0.46, "Cl31": -0.69, "Cl32": -0.46}, "work_function_eV": {"clean": 5.02, "with_it": 4.51}, "d_band_centre_of_the_bonded_atoms_when_clean_eV": -1.62, "largest_move_of_a_slab_atom_Å": 0.28, "wavenumbers_cm-1": "33i 50 62 64 66 77 81 85 87 111 128 132 143 150 162 167 169 173 175 191 193 209 219 222 237 251 256 262 267 290 303 313 322 342 352 384 392 423 471 526 571 622 874 916 965 1007 1011 1053 1064 1070 1075 1078 1098 1115 1118 1129 1149 1193 1208 1245 1365 1379 1393 1393 1400 1403 1410 1415 1421 1422 1424 1430 1439 1441 1449 1452 1463 1467 2834 2838 2848 2851 2855 2880 2888 2892 2896 2920 2920 2948 2968 2983 2985 2992 3029 3046"}}, "notes": ["Whatever has over nine atoms other than H is in a wider cell than the rest. Each energy is taken against its own cell's clean slab."], "run_times": ["a search for a fragment's poses with the learned potential PET-MAD (140 atoms): 3,825 s on 16 vCPUs (AMD EPYC).", "a search for a step's saddles with the learned potential PET-MAD (144 atoms): 8,669 s on 16 vCPUs (Intel Xeon).", "rev-vdW-DF2 search for a saddle and its ends in our DFT code, with the learned potential PET-MAD choosing the steps (144 atoms): 667 s on 16 vCPUs (AMD EPYC).", "rev-vdW-DF2 relaxation of a slab in our DFT code (112 atoms): 67 s on 16 vCPUs (AMD EPYC).", "rev-vdW-DF2 single point on a slab in our DFT code, with a search for lower electronic states, 3 runs (112 to 144 atoms): 44 to 613 s each on 16 vCPUs (AMD EPYC, Intel Xeon).", "r²SCAN+rVV10 single point on a slab in our DFT code, with a search for lower electronic states, 2 runs (112 to 144 atoms): 207 to 375 s each on 16 vCPUs (AMD EPYC, Intel Xeon).", "optB88-vdW single point on a slab in our DFT code, with a search for lower electronic states, 2 runs (112 to 144 atoms): 58 to 246 s each on 16 vCPUs (AMD EPYC, Intel Xeon).", "RPBE single point on a slab in our DFT code, with a search for lower electronic states, 2 runs (112 to 144 atoms): 45 to 47 s each on 16 vCPUs (AMD EPYC).", "searches for saddles and their ends with a learned potential, and not DFT (144 atoms): 24 s on one shared H100.", "rev-vdW-DF2 force constants of an adsorbate by finite differences in our DFT code, 6 runs (144 atoms): 856 to 2,081 s each on 16 vCPUs (AMD EPYC, Intel Xeon)."]}